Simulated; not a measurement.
{"formula": "Sr2ICl3", "space_group": "Amm2", "property": "effective masses", "method": {"name": "r²SCAN+rVV10 without spin–orbit coupling or phonons, as the bare bands' conductivity masses, averaged over each edge's carriers at 300 K", "program": "The DFT code and BoltzTraP2 26.3.1", "known_error": "We have no test on bands as narrow as its holes', whose masses depend strongly on the functional, and whose real carriers often hop as small polarons, while in our tests the electrons' masses of 12 semiconductors were 8% off HSE06's."}, "notes": ["A carrier's mass is the harmonic mean over directions.", "The distance to the next band is the least at one k-point, among the states within 0.1 eV of the edge.", "Spin–orbit coupling on its heavy atoms can change the masses markedly.", "The remaining notes are on the crystal's structure and ground state.", "The gap of a halide in r²SCAN+rVV10 is typically 25 to 35% too narrow, by our tests.", "With spin–orbit coupling a gap in r²SCAN+rVV10 is usually too narrow, so it needn't be nearer the real one than the gap without."], "values": {"electron_mass_mₑ": 0.45, "electron_masses_by_direction_mₑ": {"along c": 0.43, "along a": 0.46, "along b": 0.48}, "electron_density_of_states_mass_mₑ": 0.44, "effective_density_of_conduction_states_at_300_K_per_cm3": 7.4e+18, "conduction_bottom_at": "Γ", "distance_to_the_next_conduction_band_eV": 0.29, "hole_mass_mₑ": 3.4, "hole_masses_by_direction_mₑ": {"along b": 2.9, "along c": 3.5, "along a": 3.9}, "hole_density_of_states_mass_mₑ": 3.4, "effective_density_of_valence_states_at_300_K_per_cm3": 1.6e+20, "valence_top_at": "Γ", "distance_to_the_next_valence_band_eV": 0.01}, "structure": {"cell": {"a": 4.571, "b": 9.265, "c": 10.232}, "sites": [["Sr", "2a", 0, 0, 0], ["Sr", "2b", 0.5, 0, 0.4558], ["I", "2a", 0, 0, 0.6822], ["Cl", "2a", 0, 0, 0.2827], ["Cl", "4e", 0.5, 0.1927, 0.99]], "relaxed_in": "r²SCAN+rVV10", "starting_structure": "a calculated one from the Alexandria database"}, "ground_state": {"method": "r²SCAN+rVV10", "program": "dft", "energy_above_hull_meV_per_atom": 94, "magnetic_order": "none"}, "run_times": {"this_property": ["r²SCAN+rVV10 single point with band energies, 2 runs (6 atoms, 48 k-points): 13 s (bands at 25 k-points) and 23 s (bands at 52 k-points) on 4 vCPUs (Intel Xeon).", "r²SCAN+rVV10 single point with band energies, 4 runs (6 atoms, 48 k-points): from 5 s (bands at 251 k-points) to 16 s (bands at 320 k-points) on 16 vCPUs, summing to 38 s.", "BoltzTraP2, band interpolation and Boltzmann transport (6 atoms, 4 bands, 487 irreducible k-points): 13 s on 4 vCPUs (AMD EPYC).", "Together these used 13 vCPU-minutes."]}}